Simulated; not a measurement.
{"formula": "TbPO4", "space_group": "I4_1/amd", "property": "the elastic constants, and the bulk, shear and Young's moduli", "method": {"name": "small strains, starting from the crystal as relaxed in optB88-vdW", "program": "VASP 6.6.1", "run_in": "optB88-vdW", "as_run": ["VASP strained the relaxed crystal, in optB88-vdW."], "in_general": "The cell is strained slightly along each independent direction, its atoms are relaxed, and the elastic constants are read from the stresses, in the ground state's own method and magnetic order. The moduli are Hill's means for a dense polycrystal at 0 K. They say how a perfect crystal gives at first, and nothing of when it yields or breaks. Our DFT code, VASP or ABINIT gives the forces and stresses, and our own scripts fit the constants to them. Outside our DFT code they also relax the atoms, and they correct VASP's stress for its cutoff.", "caveats": ["Our PAW files hold the 4f electrons of Tb in the core, as those of a trivalent ion, so its 4f moments and levels are left out unless a method treats that shell by name."]}, "notes": ["VASP strained the relaxed crystal, in optB88-vdW."], "caution": "Some of these results are doubtful; see the notes after them.", "structure": {"origin_choice": 2, "cell": {"a": 6.943, "c": 6.089}, "sites": [["Tb", "4a", 0, 0.75, 0.125], ["P", "4b", 0, 0.25, 0.375], ["O", "16h", 0, 0.0751, 0.2159]], "relaxed_in": "optB88-vdW", "starting_structure": "a measured one from the Crystallography Open Database"}, "values": {"bulk_modulus_in_GPa": 148, "shear_modulus_in_GPa": 62, "Young's_modulus_in_GPa": 162}, "notes_on_the_results": {"notes": ["Elastic constants in GPa (atoms relaxed under strains of about 1%, x along a and y in the plane of a and b): C₁₁ = 280, C₁₂ = 29.8, C₁₃ = 97.3, C₃₃ = 359, C₄₄ = 71.6, C₆₆ = 15.4.", "A polycrystal, by Hill's mean: bulk modulus 148 GPa, shear modulus 61.6 GPa, Young's modulus 162 GPa, Poisson's ratio 0.32. The crystal is so anisotropic that the mean is only a rough guide, since Reuss's and Voigt's bounds put the shear modulus between 45.1 and 78.0 GPa."]}, "run_times": {"this_calculation": ["The learned potential PET-OMat, finite-difference Hessian to precondition DFT's relaxation, 4 runs (12 atoms): 9 to 15 s each on 4 vCPUs (Intel Xeon), summing to 44 s.", "VASP, optB88-vdW relaxation in a fixed cell for the elastic constants, 4 runs (12 atoms, 5×5×5 k-mesh): from 86 s (2 steps) to 3.6 min (3 steps) on 16 vCPUs, summing to 9.2 min.", "Together these used 2.5 vCPU-hours."]}}